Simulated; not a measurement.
{"formula": "Ti4AsTe5", "space_group": "C2/m", "property": "orbital make-up of the electronic states", "method": {"name": "r²SCAN, with Löwdin's projections of the states", "program": "our DFT code", "known_error": "In our tests on 61 crystals, our DFT code and VASP agreed within 0.05 eV on a centre and 1 point on a share nine times in ten, but another choice of orbitals often changes a share by 10 to 60% of itself, and typically moves a centre by 0.1 eV, or by 0.3 for an early metal's d and 0.7 for a metal's p."}, "notes": ["Our DFT code projects the states on free atoms' orbitals, made orthogonal by Löwdin's method, and our own script averages over energy, so counts and shares are approximate.", "A shell's centre is the mean energy of the middle 80% of its filled states, over all its element's atoms, and its marks are the means around their 10% and 90% points. Its count includes its share of the bonds, so a formally empty shell has one too.", "Energies are from the Fermi level, and states are counted down to −17 eV. A shell may have gaps between its marks, so its centre is a mean and needn't be a level. Weight in a distant band can pull a mark far out, and the centre too.", "Densities of states are of both spins, and are converged to about 5%, except beside narrow peaks and in dips. Those at the Fermi level are averaged over about 0.1 eV, so beside a steep edge they take in its tail.", "The rest of the states lies in shells that aren't named, such as most elements' outer s, or in no orbital, as between the atoms. Most metals' empty p shells aren't projected on, so their neighbours' counts and shares take in part of that weight.", "These states are calculated without spin–orbit coupling, which would split Te 5p."], "structure": {"cell": {"a": 16.984, "b": 3.754, "c": 7.823, "beta": 102.18}, "sites": [["Ti", "4i", 0.1501, 0, 0.0739], ["Ti", "4i", 0.4988, 0, 0.2222], ["As", "2a", 0, 0, 0], ["Te", "2c", 0, 0, 0.5], ["Te", "4i", 0.3289, 0, 0.1738], ["Te", "4i", 0.3366, 0, 0.6652]], "relaxed_in": "r²SCAN", "starting_structure": "a calculated one from the Alexandria database"}, "values": {"filled_shells": {"Ti 3d": {"electrons_per_atom": 2.9, "centre_eV": -2.23, "lower_mark_eV": -5.8, "upper_mark_eV": -0.3}, "As 4s": {"electrons_per_atom": 1.6, "centre_eV": -11.97, "lower_mark_eV": -12.7, "upper_mark_eV": -10.7}, "As 4p": {"electrons_per_atom": 3.9, "centre_eV": -4.08, "lower_mark_eV": -5.4, "upper_mark_eV": -2.6}, "Te 5s": {"electrons_per_atom": 1.8, "centre_eV": -11.32, "lower_mark_eV": -12.1, "upper_mark_eV": -9.0}, "Te 5p": {"electrons_per_atom": 4.4, "centre_eV": -2.94, "lower_mark_eV": -4.9, "upper_mark_eV": -1.1}}, "states_at_the_fermi_level_per_eV_per_atom": 0.45, "mean_states_per_eV_per_atom_in_ranges_from_the_fermi_level": {"−1.5 to 0 eV": 0.5, "−0.3 to 0 eV": 0.62, "0 to 0.3 eV": 0.48, "0 to 1.5 eV": 1.2}, "shares_at_the_fermi_level_percent": {"Ti 3d": 78, "Te 5p": 18, "As 4p": 1, "Te 5s": 1, "the rest": 4}, "states_at_the_fermi_level_per_eV_per_atom_of_its_element": {"Ti 3d": 0.88, "As 4s": 0.003, "As 4p": 0.026, "Te 5s": 0.005, "Te 5p": 0.16}}, "ground_state": {"method": "r²SCAN", "program": "our DFT code", "energy_above_hull_meV_per_atom": 71, "magnetic_order": "none"}, "notes_on_the_results": {"notes": ["Within 1.5 eV of the Fermi level the density of states, per eV and atom and averaged over about 0.1 eV, is highest (2.22) at +0.90 eV. Within 1.5 eV of the Fermi level it is lowest (0.41) at +0.05 eV."]}, "run_times": {"this_property": ["Our DFT code, r²SCAN single point with density of states (10 atoms, 500 k-points, 2,916-point k-mesh for the density of states): 62 s on 16 vCPUs (AMD EPYC)."]}}